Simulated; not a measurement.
{"formula": "Mg5VCl12", "space_group": "C2/m", "property": "refractive index and optical absorption", "method": {"name": "r²SCAN+U+rVV10 by independent particles, moved to HSE06's gap, without excitons, local fields, phonons or spin–orbit coupling", "program": "dft", "known_error": "We have no test on magnets, and in our tests on 54 other crystals with direct gaps over 1.2 eV, it missed the refractive index measured below the gap by 3% on average."}, "notes": ["In a magnet one shift for all transitions is crude, and those within an ion's own shell, which colour many such crystals, are missing. Local fields would lower the index and the absorption most for light polarised perpendicular to its layers. In our tests on four layered semiconductors, that index less the one within the layers was 0.2 to 0.6 too high, so a large birefringence may be half the real one, and a small one many times too small or of the wrong sign.", "The onsets share the error of HSE06's gap. In our tests on 44 magnetic insulators of 3d metals, HSE06 missed the measured gap, mostly an edge of absorption, by 0.7 eV on average, and was usually too wide.", "The remaining notes are on the crystal's structure and ground state.", "In our tests on five chlorides and bromides, the gap in r²SCAN with a U was up to 1.5 eV too narrow.", "r²SCAN+U+rVV10 can choose the wrong magnetic order, or give one to a crystal that really has none."], "caution": "Some of these results are doubtful; see the notes after them.", "values": {"refractive_index_at_long_wavelengths": 1.71, "electronic_permittivity": 2.94, "refractive_index_at_589_nm": 1.73, "refractive_index_at_589_nm_by_polarisation": {"perpendicular to the ab plane": 1.71, "at 27° from b": 1.74, "at 27° from a": 1.74}, "birefringence_at_long_wavelengths": 0.03, "birefringence_at_589_nm": 0.032, "abbe_number": 54, "onset_of_direct_absorption_at_1_per_μm_eV": 5.66, "onset_above_band_gap_eV": 0.92, "onset_of_direct_absorption_at_10_per_μm_eV": 7.26, "direct_absorption_at_589_nm_per_μm": 0, "efficiency_of_an_ideal_solar_cell_0.5_μm_thick_by_direct_absorption_percent": 0.0}, "structure": {"cell": {"a": 6.27, "b": 10.861, "c": 11.837, "beta": 100.17}, "sites": [["Mg", "2a", 0, 0, 0], ["Mg", "4g", 0, 0.3334, 0], ["Mg", "4h", 0, 0.1667, 0.5], ["V", "2d", 0, 0.5, 0.5], ["Cl", "4i", 0.206, 0, 0.6175], ["Cl", "4i", 0.3725, 0, 0.1175], ["Cl", "8j", 0.2057, 0.3334, 0.6175], ["Cl", "8j", 0.1275, 0.1667, 0.8825]], "relaxed_in": "r²SCAN+U+rVV10 (U = 1 eV on V)", "starting_structure": "a calculated one from the Alexandria database"}, "ground_state": {"method": "r²SCAN+U+rVV10", "program": "dft", "energy_above_hull_meV_per_atom": 0, "magnetic_order": "antiferromagnetic"}, "notes_on_the_results": {"notes": ["Every transition is moved up by 1.14 eV, which makes the least direct gap 4.76 eV, as in HSE06. That is also its band gap, to within 0.02 eV. The calculated cell, of 36 atoms, is nearly 6 copies of a smaller one, whose bands it folds together, so the least direct gap here may be an indirect gap of that smaller cell.", "The transition across r²SCAN+U+rVV10's least direct gap is forbidden or nearly so: its Kane energy 2|p|²/m is under 0.01 eV. The first transition at that point whose mean Kane energy is 1 eV or more lies 2.89 eV higher.", "Direct absorption that is under 1 per μm, but can still matter in a thick piece, begins at the least direct gap of 4.76 eV.", "Some polarisation reaches 1 per μm at 5.62 eV, but from 5.82 to 6.88 eV none does, and only at 7.03 eV do they all. The first polarisation lies at 30° from b and the last perpendicular to the ab plane, 87° apart. In between, the strongest absorption falls back to 0.05 per μm, at 6.12 eV.", "Up to 12 eV, the mean ε₂, smoothed by 0.1 eV, has a peak of 6.5 at 10.4 eV.", "A weaker band lies below the main absorption, and the onset at 1 per μm may be either's."]}, "run_times": {"this_property": ["HSE06 single point with band energies (36 atoms, 12 k-points, bands at 9 k-points, spin-polarised): 64 s on 32 vCPUs (Intel Xeon).", "r²SCAN+U+rVV10 single point with independent-particle optics (36 atoms, 64 k-points, 32-point k-mesh for the optics, 305 bands, k·p interpolation between the k-points, spin-polarised): 5.8 min on 16 vCPUs (Intel Xeon).", "r²SCAN+U+rVV10 single point with independent-particle optics (36 atoms, 64 k-points, 1 k-point for the optics, 86 empty bands, spin-polarised): 52 s on 16 vCPUs (AMD EPYC).", "Together these used 2.4 vCPU-hours."]}}